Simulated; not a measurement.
{"formula": "K3Sr2US6", "space_group": "C2/m", "property": "refractive index and optical absorption", "method": {"name": "r²SCAN+rVV10 by independent particles, moved to HSE06's gap, without excitons, local fields, phonons or spin–orbit coupling", "program": "dft", "known_error": "We have no test on magnets, and in our tests on 54 other crystals with direct gaps over 1.2 eV, it missed the refractive index measured below the gap by 3% on average."}, "notes": ["In a magnet one shift for all transitions is crude, and those within an ion's own shell, which colour many such crystals, are missing. With uranium, spin–orbit coupling could lower the edge by anything from almost nothing to about 1.2 eV, and no value from this spectrum is corrected for that. If p, d or f levels of uranium form a band edge, spin–orbit coupling mixes them, which can brighten a weak or forbidden transition, though not one that parity forbids. r²SCAN+rVV10 misplaces the f levels of uranium, so the transitions from or to them are unreliable.", "Spin–orbit coupling, which is left out, splits a partly filled f shell, and may change the gap and this spectrum markedly.", "The onsets share the error of HSE06's gap. We have no test on such magnets, and in our tests on four magnetic dioxides of actinides HSE06 missed the measured gap by 0.3 eV on average.", "Coordinates of k are in the reciprocal axes of the conventional cell.", "The remaining notes are on the crystal's structure and ground state.", "A partly filled 5f shell has several states in r²SCAN, and a calculation can end in one that is up to 0.1 eV per atom above the lowest, with another gap and another ranking of the magnetic orders.", "The ground state's moments on uranium are the spins alone, without the orbital moments that spin–orbit coupling brings. The real moments on uranium, and their order, may be quite different, or they may vanish.", "r²SCAN puts the filled 5f levels of uranium too high and the empty ones too low, so the real gap may be much wider than r²SCAN's.", "With spin–orbit coupling a gap in r²SCAN+rVV10 is usually too narrow, so it needn't be nearer the real one than the gap without.", "r²SCAN+rVV10 can choose the wrong magnetic order, or give one to a crystal that really has none."], "caution": "The crystal's structure or ground state is in some doubt; see the notes after the results.", "structure": {"cell": {"a": 7.298, "b": 12.623, "c": 7.625, "beta": 108.71}, "sites": [["K", "2a", 0, 0, 0], ["K", "4g", 0, 0.328, 0], ["Sr", "4h", 0, 0.1663, 0.5], ["U", "2d", 0, 0.5, 0.5], ["S", "4i", 0.2716, 0, 0.7088], ["S", "8j", 0.2201, 0.3499, 0.7093]], "relaxed_in": "r²SCAN+rVV10", "starting_structure": "a calculated one from the Alexandria database"}, "values": {"refractive_index_at_long_wavelengths": 2.04, "electronic_permittivity": 4.16, "refractive_index_at_589_nm": 2.12, "refractive_index_at_589_nm_by_polarisation": {"perpendicular to the ab plane": 2.08, "along b": 2.14, "along a": 2.15}, "birefringence_at_long_wavelengths": 0.059, "birefringence_at_589_nm": 0.073, "abbe_number": 16, "onset_of_direct_absorption_at_1_per_μm_eV": 3.51, "onset_above_band_gap_eV": 0.67, "onset_of_direct_absorption_at_10_per_μm_eV": 3.86, "direct_absorption_at_589_nm_per_μm": 0, "efficiency_of_an_ideal_solar_cell_0.5_μm_thick_by_direct_absorption_percent": 1.7}, "ground_state": {"method": "r²SCAN+rVV10", "program": "dft", "energy_above_hull_meV_per_atom": 0, "magnetic_order": "ferromagnetic", "kind_of_order_is_decided_in_this_method": false}, "notes_on_the_results": {"notes": ["Every transition is moved up by 1.43 eV, which makes the least direct gap 2.90 eV, as in HSE06. The band gap in HSE06 is 2.84 eV, and without phonons nothing is absorbed between the two.", "The transition across r²SCAN+rVV10's least direct gap, at the zone-boundary point k = (0, 0, 0.5), is forbidden or nearly so: its Kane energy 2|p|²/m is under 0.01 eV. The first transition at that point whose mean Kane energy is 1 eV or more lies 2.49 eV higher.", "Direct absorption that is under 1 per μm, but can still matter in a thick piece, begins at the least direct gap of 2.90 eV.", "The polarisations' onsets lie close together: their spread, from where one reaches 1 per μm to where all do, is 0.03 eV.", "Up to 10 eV, the mean ε₂, smoothed by 0.1 eV, has peaks of 3.1 at 4.2 eV, 4.0 at 5.5 eV and 4.5 at 6.6 eV.", "Sunlight (AM1.5G) offers 2.8 mA/cm² above the band gap of 2.84 eV, of which a film 500 nm thick on a mirror, with no reflection at its front, absorbs 0.8 by direct transitions. With only the radiative loss of a perfect absorber with that gap, a film's efficiency would be 1.7%.", "The remaining notes are on the crystal's structure and ground state.", "The magnetic order is undecided, since the lowest states are too close to rank with confidence. The spins lie 7.3 Å or more apart and hardly couple, so they would be paramagnetic at all but the lowest temperatures."]}, "run_times": {"this_property": ["HSE06 single point with band energies, 2 runs (12 atoms, 3×3×3 k-mesh, bands at 6 k-points, spin-polarised): 3.2 to 5.2 min each on 16 vCPUs (Intel Xeon).", "PBEsol+U single point, 2 runs (12 atoms, 8 k-points, spin-polarised): 18 to 19 s each on 4 vCPUs (Intel Xeon).", "PBEsol+U search for the lowest filling of the orbitals (12 atoms, 8 k-points, spin-polarised, light settings): 41 s on 4 vCPUs (AMD EPYC).", "r²SCAN+rVV10 single point with independent-particle optics, 2 runs (12 atoms, 120 k-points, spin-polarised): 85 s (1 k-point for the optics, 41 empty bands) and 11 min (82 empty bands, k·p interpolation between the k-points) on 16 vCPUs (Intel Xeon).", "Together these used 5.6 vCPU-hours."]}}